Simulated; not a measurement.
{"formula": "KCoSbF6", "space_group": "P3", "property": "relaxed structure and formation energy", "method": {"name": "r²SCAN+U (U = 2.3 eV on Co)", "program": "dft", "known_error": "On oxides and halides with a U in our tests, it missed measured formation enthalpies by 0.03 eV per atom and volumes by 1% on average. Its competing phases and elements may have used any of our builds. Put on one zero, their energies agreed within 0.13 meV per atom in nine of ten, but about one magnetic run in fifty ended in another state."}, "notes": ["A learned potential took the relaxation's first steps, and DFT finished it. No distortion of lower symmetry was looked for, except any that an order of spins or orbitals brings, so the crystal may be unstable against one.", "The values with spin–orbit coupling rest on a further run, with no atom moved and the spins started along c. All the others leave it out.", "The hull is built from a list of measured and predicted phases of these elements, in the same method. Most of those were relaxed by a learned potential and then loosely by DFT, which in a few left the potential's cell as it was.", "The energies of the metals with a U, and of O₂, F₂ and Cl₂, each have a shift that is fitted to measured formation enthalpies.", "In our tests on fluorides of Cr and Co, the method favoured the metal's higher valence by about 0.2 eV per metal atom, which bears on the energy above the hull.", "A label such as F1 counts that element's sites, in the structure's order.", "The formation energy is relative to bcc K, Co's fitted energy, rhombohedral Sb and F₂'s fitted energy.", "Our list of phases has no other structure of this formula, so none was compared.", "In our tests on five chlorides and bromides, the gap in r²SCAN with a U was up to 1.5 eV too narrow. We have tested no fluoride, whose gap may be several eV too narrow.", "r²SCAN+U can choose the wrong magnetic order, or give one to a crystal that really has none."], "caution": "Some of these results are doubtful; see the notes after them.", "structure": {"cell": {"a": 5.795, "c": 4.605}, "sites": [["K", "1a", 0, 0, 0], ["Co", "1b", "1/3", "2/3", 0.3816], ["Sb", "1c", "2/3", "1/3", 0.4722], ["F", "3d", 0.063, 0.333, 0.5763], ["F", "3d", 0.4445, 0.405, 0.1727]], "relaxed_in": "r²SCAN+U (U = 2.3 eV on Co)", "before_relaxation": {"source": "a calculated one from the Alexandria database", "space_group": "P3", "cell": {"a": 5.828, "c": 5.01}, "sites": [["K", "1a", 0, 0, 0], ["Co", "1b", "1/3", "2/3", 0.43], ["Sb", "1c", "2/3", "1/3", 0.499], ["F", "3d", 0.0556, 0.3439, 0.624], ["F", "3d", 0.4309, 0.4006, 0.2256]]}}, "values": {"formation_energy_eV_per_atom": -2.548, "energy_above_hull_meV_per_atom": 77, "band_gap_eV": 3.74, "gap_is_direct": false, "least_direct_gap_eV": 3.82, "density_g_per_cm3": 4.14, "volume_Å3_per_atom": 14.88, "magnetic_order": "ferromagnetic", "kind_of_order_is_decided_in_this_method": false, "net_moment_μB_per_formula_unit": 3.0, "formation_energy_with_spin_orbit_eV_per_atom": -2.542, "band_gap_with_spin_orbit_eV": 3.73, "dimensions_of_bonding": 3, "is_polar": true, "nearest_neighbours_Å": {"Co–F": 1.99, "Sb–F": 2.07, "K–F": 2.59}, "neighbours": {"K": "9 F (3 at 2.59, 3 at 2.64 and 3 at 3.19 Å) [3 more F at 3.43 Å]", "Co": "6 F (3 at 1.99 and 3 at 2.15 Å) [CoF₆ octahedron, angles 74 to 101°]", "Sb": "6 F (3 at 2.07 and 3 at 2.35 Å)", "F1": "1 Co at 1.99 Å, 1 Sb at 2.35 Å (Co–F–Sb 102°) and 2 K at 2.64 and 3.19 Å", "F2": "1 Sb at 2.07 Å, 1 Co at 2.15 Å (Sb–F–Co 106°) and 1 K at 2.59 Å"}, "shortest_distances_of_other_pairs_Å": {"Co–Sb": 3.37, "K–Co": 3.78, "K–Sb": 3.99}, "lowest_mixture_of_other_formulas": [{"formula": "KSbF4", "space_group": "Pmmn", "share_of_atoms": 0.667, "formation_energy_eV_per_atom": -2.755, "structure_is_from": "the Materials Project"}, {"formula": "CoF2", "space_group": "P4_2/mnm", "share_of_atoms": 0.333, "formation_energy_eV_per_atom": -2.363, "structure_is_from": "the Materials Project"}], "energy_above_that_mixture_meV_per_atom": 77}, "notes_on_the_results": {"notes": ["The lowest orders that were compared lie within 1 meV per magnetic atom of each other, so in this method the crystal would order only below about 10 K, if at all, unless other pairs of spins couple more strongly.", "Through its 6 F, Co shares edges with 3 Sb. Through its 6 F, Sb shares edges with 3 Co. That count leaves out K.", "The magnetic order is undecided, since the lowest states are too close to rank with confidence.", "The gap depends on the order: in r²SCAN+U and on the same k-points, another state, with opposed spins and no net moment, has a gap that is 0.18 eV wider.", "Occupations of the d shells' natural orbitals, out of 1 for each spin, with U = 2.3 eV on Co: Co, majority 1.00 × 5 and minority 1.00 × 2, 0.09 × 2, 0.03.", "The electrons with a U may settle in several states, and this is the lowest that a search found in this cell.", "The band gap is indirect, from a point near k = (0.33, 0.33, 0.39) to Γ. Both edges of the gap belong to the minority spin. The least direct gap within one spin lies at a point near k = (0.33, 0.33, 0.04). Here k is in the reciprocal axes of the conventional cell."]}, "run_times": {"relaxation_and_ground_state": ["The learned potential PET-OMat, first guess at the structure, which DFT may not use (9 atoms): 8 s on 4 vCPUs (AMD EPYC).", "r²SCAN+U single point, 12 runs (spin-polarised): from 10 s (9 atoms, 4×4×4 k-mesh, light settings) to 41 s (9 atoms, 324 k-points) on 4 vCPUs (Intel Xeon), summing to 3.6 min.", "r²SCAN+U single point, 8 runs (spin-polarised): from 13 s (18 atoms, 36 k-points, light settings) to 49 s (18 atoms, 192 k-points) on 16 vCPUs, summing to 3.5 min.", "r²SCAN+U search for the lowest filling of the orbitals, 2 runs (9 atoms, spin-polarised, light settings): 11 s (24 k-points) and 3.9 min (18 k-points) on 4 vCPUs (Intel Xeon).", "r²SCAN+U relaxation, 4 runs (spin-polarised): from 8 s (9 atoms, 80 k-points, 2 steps) to 37 s (18 atoms, 32 k-points, 9 steps) on 16 vCPUs (Intel Xeon), summing to 87 s.", "r²SCAN+U single point (9 atoms, 80 k-points, light settings): 16 s on 4 vCPUs (Intel Xeon).", "r²SCAN+U single point with band energies, 2 runs (9 atoms, 384 k-points, spin-polarised): 12 s (bands at 17 k-points) and 16 s (bands at 76 k-points) on 16 vCPUs (Intel Xeon).", "r²SCAN+U single point with band energies (9 atoms, 48 k-points, bands at 15 k-points, spin-polarised): 15 s on 4 vCPUs (Intel Xeon).", "r²SCAN+U+SOC single point with band energies (9 atoms, 48 k-points, bands at 15 k-points): 40 s on 4 vCPUs (Intel Xeon).", "Together these used 2.0 vCPU-hours."]}}